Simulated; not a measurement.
{"material": "amorphous Ge₅₀Si₂₀Se₃₀", "nominal_atomic_percent": {"Ge": 50.0, "Se": 30.0, "Si": 20.0}, "how_its_cells_were_made": "A learned potential (a NEP) cooled 6 melts of about 100 atoms (starting temperature 1200 K) at 0.7 K/ps, under 0.3 GPa, and another, PET-MAD, annealed them. VASP, in r²SCAN+rVV10 without spin, then relaxed each glass's atoms and volume at 0 K. The melts were cooled under a load, which was chosen to bring six trial glasses near their measured densities. So fast a quench leaves more disorder than a real glass has, and the composition may really crystallise or unmix.", "cell": "Number 1 of 6. One cell's values scatter about the glass's.", "atoms_in_the_cell": {"Ge": 50, "Se": 30, "Si": 20}, "structure": {"method": "A learned potential's quench, last relaxed in r²SCAN+rVV10 by our DFT code.", "cubic_cell_side_angstrom": 13.361, "positions_angstrom": {"Ge": [[11.2, 12.71, 2.11], [7.89, 0.3, 10.76], [5.51, 2.49, 7.1], [10.94, 2.0, 12.74], [0.62, 9.47, 1.54], [8.59, 6.25, 6.6], [2.36, 2.68, 2.12], [5.57, 12.45, 3.11], [13.01, 11.28, 2.98], [10.89, 8.11, 9.55], [11.67, 8.09, 4.53], [4.66, 11.21, 10.4], [0.44, 7.72, 11.93], [6.86, 12.18, 7.6], [3.23, 3.04, 13.22], [9.3, 1.19, 8.95], [7.67, 11.17, 2.5], [12.95, 5.43, 12.69], [3.39, 9.8, 12.12], [10.22, 7.73, 0.89], [12.3, 7.68, 2.18], [0.59, 4.67, 5.11], [1.08, 10.72, 12.6], [12.57, 11.43, 8.23], [7.37, 2.12, 1.32], [0.48, 11.96, 10.41], [12.88, 6.67, 6.15], [10.54, 3.26, 6.6], [6.49, 3.49, 9.11], [8.84, 4.18, 2.17], [13.0, 3.08, 11.86], [0.93, 7.91, 7.9], [8.7, 6.77, 2.56], [11.29, 3.62, 2.53], [5.88, 1.74, 10.7], [4.12, 0.22, 9.88], [3.62, 5.6, 13.15], [4.27, 2.8, 3.6], [1.81, 12.97, 0.28], [8.82, 0.54, 13.09], [1.7, 1.54, 12.0], [4.36, 10.02, 0.95], [1.73, 0.73, 9.65], [7.36, 1.91, 5.62], [8.44, 10.15, 4.65], [8.75, 0.15, 6.78], [6.28, 1.37, 3.45], [2.98, 6.39, 7.86], [3.31, 6.32, 2.18], [1.47, 4.83, 2.82]], "Se": [[13.12, 6.73, 9.76], [8.86, 3.54, 9.16], [3.11, 9.51, 4.58], [7.22, 11.39, 9.9], [7.47, 9.25, 12.44], [12.61, 3.27, 9.49], [6.21, 8.19, 6.5], [11.17, 9.82, 11.45], [10.28, 10.78, 7.91], [1.67, 3.11, 6.61], [5.21, 4.79, 2.63], [10.2, 0.11, 4.13], [5.95, 5.19, 12.49], [12.58, 0.32, 7.37], [12.25, 3.0, 4.68], [0.95, 13.05, 3.92], [4.0, 5.8, 5.71], [3.43, 12.97, 6.0], [8.62, 3.97, 5.11], [2.93, 7.44, 11.49], [6.1, 7.51, 9.94], [9.43, 6.51, 10.68], [5.59, 13.17, 13.08], [3.35, 4.68, 9.61], [11.82, 13.16, 11.09], [3.69, 10.11, 8.43], [11.0, 5.66, 7.31], [9.41, 4.09, 13.03], [6.43, 7.55, 2.35], [0.49, 10.57, 6.41]], "Si": [[6.49, 10.39, 6.07], [3.77, 3.55, 5.84], [4.7, 8.06, 8.25], [12.81, 5.37, 1.72], [4.62, 11.27, 4.94], [4.05, 12.39, 1.22], [10.11, 11.65, 5.64], [0.81, 0.9, 1.99], [11.98, 1.52, 1.49], [6.65, 9.48, 1.2], [2.93, 8.81, 2.38], [9.36, 11.83, 0.91], [9.62, 9.75, 13.09], [5.47, 5.33, 10.22], [12.07, 10.41, 4.99], [9.28, 7.78, 4.68], [10.6, 6.04, 12.54], [4.93, 0.22, 7.65], [5.55, 2.3, 13.01], [11.67, 1.2, 9.25]]}}, "density": {"method": "The volume that VASP's r²SCAN+rVV10 gave after the learned potential's quench.", "known_error": "It was about 4% under the measured density in 32 chalcogenide glasses and films.", "g_per_cm3": 4.57}, "thermal_conductivity": {"method": "Calculated by the harmonic theory of Allen and Feldman, in r²SCAN+rVV10 without spin, by our plane-wave PAW DFT code. That relaxed the cell's atoms again at its volume, to 0.003 eV/Å, and found its force constants by perturbation theory, at 300 eV and Γ. They were interpolated to 4×4×4 wavevectors, with the long-ranged forces of the Born charges. A mode's diffusivity sums its couplings to the others by the heat flux, and we gave that sum's delta function a Gaussian's standard deviation of 0.56 meV, which is four spacings of the lower half of the modes. The modes have Bose–Einstein statistics, and the structure is frozen at every temperature. Anharmonicity, the long free paths of sound waves, any electrons' heat and a film's interfaces are left out.", "known_error": "It usually reads low, and it failed its check on changes. For about 35 chalcogenide glasses and films at room temperature, it gave a median of about 0.75 of the measured value, and 0.6 to 1.15 for eight in ten. Most bulk selenides read about 0.7, as did Ge₂Sb₂Te₅, the best-measured film, while one laboratory's films and two Te-rich glasses mostly read high. It followed the changes among bulk Ge–Ga–Se glasses, but among like tellurides it did worse than assuming none. Other temperatures are unchecked, and many such glasses soften or crystallise below 600 K.", "at_300_k_w_per_m_k": 0.266, "along_x_y_and_z_at_300_k_w_per_m_k": [0.251, 0.283, 0.265], "by_temperature_w_per_m_k": {"100 K": 0.225, "150 K": 0.248, "200 K": 0.258, "250 K": 0.263, "300 K": 0.266, "400 K": 0.269, "500 K": 0.271, "600 K": 0.272}}, "dielectric_response": {"method": "Perturbation theory in r²SCAN+rVV10 by our DFT code, on one shifted k-point, with the ions' part from the harmonic modes at Γ. One soft mode can dominate that part in a cell.", "known_error": "These weren't checked against measurements, and defect levels in a quenched cell's gap can inflate them. In 99 chalcogenide cells the electronic constant was a median 6% above that of a method in VASP, and the static one 9%. In this cell, the program warned that the k-points may be too few for this response.", "electronic_dielectric_constant": 16.6, "static_dielectric_constant": 22.0, "mean_born_charges_e": {"Ge": 0.72, "Se": -1.94, "Si": 1.11}}, "run_times": ["r²SCAN+rVV10 relaxation, perturbation theory with a field and Allen–Feldman sums in our DFT code (100 atoms): 708 s on 16 vCPUs (AMD EPYC)."]}